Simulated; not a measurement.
{"series": "B in place of the Si on the dangling bonds in a stack of SiO₂ on strained Si₀.₇₅Ge₀.₂₅(001)", "what_changes": "the site", "about": "These values are gathered from the members' own records, and the series may have further members that aren't given here. A pair of members is compared in the methods that have both. The methods disagree on it if two put it in opposite orders, each by more than any stated margin, and it's otherwise too close to tell if one is within that margin. Signs are counted likewise. A percentage is null where the mean size is within the margin. Agreement between methods doesn't show that they're right.", "quantities": [{"quantity": "the energy that passivation takes up, in eV, with atoms exchanged with their elements and the Fermi level at mid-gap in Si₀.₇₅Ge₀.₂₅", "methods_and_checks": ["Plane-wave PAW DFT, with waves that fade out about a cutoff of 510 eV and end at 561, the one k-point (¼, ¼, ¼) and 0.01 eV of Gaussian smearing. The meta-GGA r²SCAN and the screened hybrid HSE06 each relaxed all the atoms, at a fixed lattice. The learned potential PET-MAD proposed the forms. Each defect is in its lowest held charge, and a group such as OH is whole unless a note says otherwise. A layer's band edges are calculated apart, in the same functional on a k-mesh, and lined up by the potential at its inner atoms. They are the bulk material's, and lack a thin layer's confinement, though a monolayer's are those of the lone sheet. A crystal's have r²SCAN's shift from spin–orbit coupling, which nothing else has, and a glass's lie in the tails of its bands. Against 10 measured activation energies of H₂'s reaction with dangling bonds and of the H's loss, with zero-point terms, HSE06 was 0.35 eV off on average (16% of their size). That missed our marks, but beat predicting no change between like cases. The others' mean misses were: HISS 0.36 eV (17%), r²SCAN 0.39 eV (18%). At the Si and Ge of a channel, its barriers counted from H₂ in the gas were on average 0.33 eV too low (21%), and its energies to free an H atom 0.48 eV too high (18%). Some of the measured barriers count from H₂ dissolved in the oxide, which could move that first error by 0.1 eV (6%) either way. Those are all in Si, SiGe, SiC or SiO₂, and no other material's, passivant's or step's energy was checked. r²SCAN's anharmonic X–H stretches were on average 2.6% from 12 measured ones, some of them on free surfaces. That failed our check, as it did no better between like cases than predicting no change. Against 10 measured levels of dangling bonds at Si and SiC under SiO₂, HSE06 was 0.58 eV off on average (28% of the gap). That failed our check, as it did no better between like cases than predicting no change. On Si its +1/0 levels were on average 0.31 eV too low (28%), and its 0/−1 levels 0.13 eV too high (12%). On SiC those of a C adatom over a second-layer C, which may not be the measured centre, were 2.01 eV too high (62%). Against 46 measured levels of main-group defects in bulk crystals, placed in the middle of such stacks' channels, HSE06 gave a value for 43, and was 0.13 eV off on average (7% of the gap). That missed our marks, but beat predicting no change between like cases. Against 24 measured levels of transition metals placed likewise, HSE06 was 0.18 eV off on average (13% of the gap). That passed our check. Against 9 measured levels in insulators, which are less surely assigned, HSE06 gave a value for 7, and was 0.54 eV off on average (8% of the insulator's calculated gap), mostly too low. That missed our marks, but beat predicting no change between like cases. Against 36 measured valence offsets at insulators, HSE06 was 0.73 eV off on average (36% of their size), mostly too low. That missed our marks, but beat predicting no change between like cases. HSE06's isotropic hyperfine couplings were a median of 22% from 9 measured ones. That missed our marks, but beat predicting no change between like cases. On SiO₂ on strained Si₀.₇₅Ge₀.₂₅(001): The disorder of so small a cell leaves a built-in field of about 0.5 V/nm in the film, in HSE06, which shifts its levels with depth. The alloy's order has two planes of pure Si and two of half Ge in turn, which a trend with depth will follow. The three planes beside interface 2 have no Ge."], "members": [{"member": "a dangling bond on Si, backed by three O, at H113, 3.6 Å into the amorphous SiO₂ from interface 2, strained Si₀.₇₅Ge₀.₂₅(001) under SiO₂", "note": "Bare: In r²SCAN the search found a lower electronic state for charge −1, whose energy is given without a relaxation of its own. Bare: In charge 0 the atoms ended in different forms in HSE06 and r²SCAN, so part of their difference is one of structure.", "HSE06": -1.12, "HISS": -0.99, "r²SCAN": -0.96}, {"member": "a dangling bond on Si, backed by three Si, at H110, 0.8 Å into the Si₀.₇₅Ge₀.₂₅ from interface 2, strained Si₀.₇₅Ge₀.₂₅(001) under SiO₂", "HSE06": 0.81, "HISS": 0.92, "r²SCAN": 0.79}, {"member": "a dangling bond on Si, backed by two Si and one Ge (a centre of the Pb family), at H106, 0.9 Å into the Si₀.₇₅Ge₀.₂₅ from interface 1, strained Si₀.₇₅Ge₀.₂₅(001) under SiO₂", "HSE06": 0.05, "HISS": 0.12, "r²SCAN": 0.03}, {"member": "a dangling bond on Si, backed by two Si and one Ge (a model of the Pb1 centre), at H109, 1.0 Å into the Si₀.₇₅Ge₀.₂₅ from interface 1, strained Si₀.₇₅Ge₀.₂₅(001) under SiO₂", "HSE06": 0.03, "HISS": 0.1, "r²SCAN": 0.05}, {"member": "a dangling bond on Si, backed by two Si and one O, at H111, 0.8 Å into the Si₀.₇₅Ge₀.₂₅ from interface 2, strained Si₀.₇₅Ge₀.₂₅(001) under SiO₂", "HSE06": -0.49, "HISS": -0.4, "r²SCAN": -0.44}], "agreement": {"margin": 0.05, "all methods": {"on_each_member's_sign": {"agree": 3, "disagree": 0, "too_close_to_tell": 2}, "on_each_pair's_order": {"agree": 9, "disagree": 0, "too_close_to_tell": 1}}, "HISS against HSE06": {"on_each_member's_sign": {"agree": 3, "disagree": 0, "too_close_to_tell": 2}, "on_each_pair's_order": {"agree": 9, "disagree": 0, "too_close_to_tell": 1}, "mean_difference": 0.094, "mean_absolute_difference_as_percent_of_the_mean_size": 18.8, "mean_absolute_difference_in_changes_between_members_as_percent_of_their_mean_size": 3.6}, "r²SCAN against HSE06": {"on_each_member's_sign": {"agree": 3, "disagree": 0, "too_close_to_tell": 2}, "on_each_pair's_order": {"agree": 9, "disagree": 0, "too_close_to_tell": 1}, "mean_difference": 0.038, "mean_absolute_difference_as_percent_of_the_mean_size": 10.8, "mean_absolute_difference_in_changes_between_members_as_percent_of_their_mean_size": 9.8}}}, {"quantity": "the level 0/−1 with the passivant, in eV over the valence edge of Si₀.₇₅Ge₀.₂₅", "methods_and_checks": ["Plane-wave PAW DFT, with waves that fade out about a cutoff of 510 eV and end at 561, the one k-point (¼, ¼, ¼) and 0.01 eV of Gaussian smearing. The meta-GGA r²SCAN and the screened hybrid HSE06 each relaxed all the atoms, at a fixed lattice. The learned potential PET-MAD proposed the forms. Each defect is in its lowest held charge, and a group such as OH is whole unless a note says otherwise. A layer's band edges are calculated apart, in the same functional on a k-mesh, and lined up by the potential at its inner atoms. They are the bulk material's, and lack a thin layer's confinement, though a monolayer's are those of the lone sheet. A crystal's have r²SCAN's shift from spin–orbit coupling, which nothing else has, and a glass's lie in the tails of its bands. Against 10 measured activation energies of H₂'s reaction with dangling bonds and of the H's loss, with zero-point terms, HSE06 was 0.35 eV off on average (16% of their size). That missed our marks, but beat predicting no change between like cases. The others' mean misses were: HISS 0.36 eV (17%), r²SCAN 0.39 eV (18%). At the Si and Ge of a channel, its barriers counted from H₂ in the gas were on average 0.33 eV too low (21%), and its energies to free an H atom 0.48 eV too high (18%). Some of the measured barriers count from H₂ dissolved in the oxide, which could move that first error by 0.1 eV (6%) either way. Those are all in Si, SiGe, SiC or SiO₂, and no other material's, passivant's or step's energy was checked. r²SCAN's anharmonic X–H stretches were on average 2.6% from 12 measured ones, some of them on free surfaces. That failed our check, as it did no better between like cases than predicting no change. Against 10 measured levels of dangling bonds at Si and SiC under SiO₂, HSE06 was 0.58 eV off on average (28% of the gap). That failed our check, as it did no better between like cases than predicting no change. On Si its +1/0 levels were on average 0.31 eV too low (28%), and its 0/−1 levels 0.13 eV too high (12%). On SiC those of a C adatom over a second-layer C, which may not be the measured centre, were 2.01 eV too high (62%). Against 46 measured levels of main-group defects in bulk crystals, placed in the middle of such stacks' channels, HSE06 gave a value for 43, and was 0.13 eV off on average (7% of the gap). That missed our marks, but beat predicting no change between like cases. Against 24 measured levels of transition metals placed likewise, HSE06 was 0.18 eV off on average (13% of the gap). That passed our check. Against 9 measured levels in insulators, which are less surely assigned, HSE06 gave a value for 7, and was 0.54 eV off on average (8% of the insulator's calculated gap), mostly too low. That missed our marks, but beat predicting no change between like cases. Against 36 measured valence offsets at insulators, HSE06 was 0.73 eV off on average (36% of their size), mostly too low. That missed our marks, but beat predicting no change between like cases. HSE06's isotropic hyperfine couplings were a median of 22% from 9 measured ones. That missed our marks, but beat predicting no change between like cases. On SiO₂ on strained Si₀.₇₅Ge₀.₂₅(001): The disorder of so small a cell leaves a built-in field of about 0.5 V/nm in the film, in HSE06, which shifts its levels with depth. The alloy's order has two planes of pure Si and two of half Ge in turn, which a trend with depth will follow. The three planes beside interface 2 have no Ge."], "members": [{"member": "a dangling bond on Si, backed by three Si, at H110, 0.8 Å into the Si₀.₇₅Ge₀.₂₅ from interface 2, strained Si₀.₇₅Ge₀.₂₅(001) under SiO₂", "HSE06": 0.6, "HISS": 0.85, "TASK": 0.45, "r²SCAN": 0.3}, {"member": "a dangling bond on Si, backed by two Si and one Ge (a centre of the Pb family), at H106, 0.9 Å into the Si₀.₇₅Ge₀.₂₅ from interface 1, strained Si₀.₇₅Ge₀.₂₅(001) under SiO₂", "HSE06": 0.89, "HISS": 1.12, "TASK": 0.69, "r²SCAN": 0.6}, {"member": "a dangling bond on Si, backed by two Si and one Ge (a model of the Pb1 centre), at H109, 1.0 Å into the Si₀.₇₅Ge₀.₂₅ from interface 1, strained Si₀.₇₅Ge₀.₂₅(001) under SiO₂", "HSE06": 0.96, "HISS": 1.2, "TASK": 0.78, "r²SCAN": 0.64}], "agreement": {"margin": 0.05, "HISS against HSE06": {"on_each_member's_sign": {"agree": 3, "disagree": 0}, "on_each_pair's_order": {"agree": 3, "disagree": 0}, "mean_difference": 0.24, "mean_absolute_difference_as_percent_of_the_mean_size": 29.4, "mean_absolute_difference_in_changes_between_members_as_percent_of_their_mean_size": 5.6}, "TASK against HSE06": {"on_each_member's_sign": {"agree": 3, "disagree": 0}, "on_each_pair's_order": {"agree": 3, "disagree": 0}, "mean_difference": -0.177, "mean_absolute_difference_as_percent_of_the_mean_size": 21.6, "mean_absolute_difference_in_changes_between_members_as_percent_of_their_mean_size": 13.9}, "r²SCAN against HSE06": {"on_each_member's_sign": {"agree": 3, "disagree": 0}, "on_each_pair's_order": {"agree": 2, "disagree": 0, "too_close_to_tell": 1}, "mean_difference": -0.303, "mean_absolute_difference_as_percent_of_the_mean_size": 37.1, "mean_absolute_difference_in_changes_between_members_as_percent_of_their_mean_size": 8.3}}}]}